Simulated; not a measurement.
{"formula": "Au3NbTe4", "space_group": "P-43m", "property": "self-trapping of a carrier as a small polaron", "of": {"carrier": "electron"}, "method": {"name": "r²SCAN+rVV10 supercell at one k-point, searched from several distortions in PBEsol, with the carrier's self-interaction avoided by taking its energy from an orbital of the distorted, neutral cell and its forces from a run with a twentieth of it", "program": "VASP 6.6.1, with our DFT code for the permittivities", "known_error": "In 34 cases in oxides and halides, of which only three were free holes, it agreed with measurement on whether a carrier traps itself."}, "notes": ["A starting distortion around a single atom was calculated for Nb and Au, and for no other element.", "The values leave out spin–orbit coupling.", "The remaining notes are on the crystal's structure and ground state.", "Without spin–orbit coupling, a narrow gap in r²SCAN+rVV10 of a compound of Sb, Te, Hg or Tl can be too wide as well as too narrow."], "structure": {"cell": {"a": 6.209}, "sites": [["Au", "3c", 0, 0.5, 0.5], ["Nb", "1b", 0.5, 0.5, 0.5], ["Te", "4e", 0.2462, 0.2462, 0.2462]], "relaxed_in": "r²SCAN+rVV10", "starting_structure": "a calculated one from the Alexandria database"}, "values": {"trapping_energy_eV": 0.0}, "ground_state": {"method": "r²SCAN+rVV10", "program": "our DFT code", "energy_above_hull_meV_per_atom": 1, "magnetic_order": "none"}, "notes_on_the_results": {"notes": ["The supercell has 48 atoms, and its images lie 10.8 Å apart. In that cell, at one mean-value k-point, away from Γ, VASP relaxed two starting distortions with PBEsol, in which none bound the electron, and then the likeliest of them with r²SCAN+rVV10. In r²SCAN+rVV10, at that k-point, the undistorted cell's lowest empty orbital is 58% on Nb, 22% on Te and 20% on Au, counting only what lies within spheres about the atoms, which would miss much of it if it is s-like.", "No self-trapped electron was found. From the likeliest starting structure it spread too far to count as localised in both functionals, even when the forces that it exerts on the atoms were artificially increased. So the trapping energy is given as 0. A large polaron, wider than the cell, isn't ruled out."]}, "run_times": {"this_property": ["Our DFT code, r²SCAN single point, 2 runs (8 atoms): 8 s (54 k-points) and 11 s (256 k-points) on 4 vCPUs (AMD EPYC).", "Our DFT code, r²SCAN single point with band energies, 2 runs (8 atoms, 54 k-points): 11 s (bands at 14 k-points) and 13 s (bands at 19 k-points) on 4 vCPUs (AMD EPYC).", "Our DFT code, r²SCAN DFPT Γ-point phonons, permittivity and Born charges with their ground state (8 atoms, 5×5×5 k-mesh, further k-points of its own for the field's response): 48 s on 16 vCPUs (AMD EPYC).", "pydefect, finite-size charge corrections: 3 s on 4 vCPUs (AMD EPYC)."]}}